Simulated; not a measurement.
{"fragment": "Ir(hfac)(CO)2", "formula": "IrC7HO4F6", "covered_by": "O*, 14 in the cell, or 7.7 a nm²", "abbreviations": {"hfac": "hexafluoroacetylacetonate, C5HO2F6"}, "face": "Ir(211)", "about": "Part of a network of reactions for the thermal atomic layer deposition of Ir on itself. The slab was cut from the crystal at rev-vdW-DF2's lattice (a = 3.859 Å), and is 8.5 Å thick, with its lowest 50% of atoms held. It has (111) terraces three atoms wide, between (100) steps. In rev-vdW-DF2's tests of this slab with Cl, CO and an adatom, a finer k-mesh than the energies' moved an energy of adsorption by up to 0.008 eV (0.4%), a wider cell (where the site was the same) by 0.009 eV (0.5%), and more held layers by 0.02 eV (1.2%), where the percentages are of those energies' mean size.", "method": "Plane-wave PAW DFT in our DFT code. rev-vdW-DF2 made the structures and vibrations, from starts that learned potentials proposed, and r²SCAN+rVV10, optB88-vdW and RPBE are single points on those structures. optB88-vdW is close kin to rev-vdW-DF2, so their agreement shows little. RPBE has no dispersion, so it binds large fragments too weakly, to the slab and to each other. A star marks what is adsorbed. Energies are electronic, with no zero-point energy unless they say so. PET-MAD ran with D3 dispersion. The slab is Ir120, with its lowest 60 atoms held, in a cell of 1.82 nm² by 27.5 Å, with a dipole correction. Its k-mesh is 2×2 shifted for structures and 2×2 shifted for energies, which are extrapolated from a Gaussian smearing of 0.2 eV. Each energy had a search for lower electronic states. rev-vdW-DF2's also tested for a magnet, and the other methods have spin only where it found one. In a bond or a structure the slab's atoms are marked (s) and the layer's (l), and z is from the slab's highest atom under the layer alone. Atoms count as bonded within 1.22 times the sum of their covalent radii plus 0.1 Å, and hollows of different stacking aren't told apart. Wavenumbers are with the slab held still, so by the reduced mass the stretch of a bond to one of its atoms is too low, by up to about half where that atom is much the lighter. The layer is held still too, so the stretch of a heavy atom's bond to one of its light atoms can be several times too low. The layer's copies are spectators, and whatever the equation names is added to them. Every structure has that same count, which stay whole on the slab but are arranged anew, and its energy is taken against the layer alone, as its own search arranged it, which needn't be the lowest way. What is added can squeeze the spectators into the rest of a small cell, which can cost more than on a wide face at this coverage. Only a metal atom that is added, bare or in a complex, may bond to spectators, and not if one of its ligands is their like. Any other bond to one counts as another species, and so as another step. Whether such a layer would form, or last at a process's temperature, isn't tested here.", "the_layer_alone_in_rev-vdW-DF2": {"copies_by_their_bonds": {"O to 2 Ir": 10, "O to 3 Ir": 4}}, "known_errors": ["Against 9 binding energies of H, O and small molecules on Ru, Rh and Ir, derived from measurements, the mean absolute error was 0.33 eV (29% of the mean size) in rev-vdW-DF2, 0.49 (43%) in r²SCAN+rVV10, 0.33 (29%) in optB88-vdW and 0.29 (25%) in RPBE. In rev-vdW-DF2, all of them were too strong. RPBE's error is mostly that of NH₃ and two alkanes, which it binds too weakly or not at all. In rev-vdW-DF2, 7 differences between them of over 0.2 eV (0.61 on average) were 25% off, and 100% had the right sign. So rev-vdW-DF2 missed our pass mark (0.2 eV and 25%, with differences under 50% off and 85% right in sign). Trends between faces are barely tested. No measured case had a halogen, a precursor or a large ligand, or was on Mo or a compound.", "In all 26 whole reactions that were checked against tabulated enthalpies (of metal halides, carbonyls and RuO₄), all four methods put the way from the gaseous precursor to the film too far uphill, by a mean 1.6 to 1.9 eV a molecule (47% to 57% of the mean size). Their spread doesn't show this error, and how it's shared among the steps is unknown.", "That check is of clean faces. Among spectators only two values were checked, water's binding among O on Ru and CO's barrier to burning among O on Rh (with 0.44 of a layer, against the measured 0.5), and the mean absolute error was 0.18 eV (20% of the mean size) in rev-vdW-DF2, 0.33 (37%) in r²SCAN+rVV10, 0.18 (21%) in optB88-vdW and 0.27 (30%) in RPBE. These are too few for a pass.", "A lower arrangement may exist. A fragment that is no step's reactant has seldom had such a start.", "Of 161 random states and tops on covered faces, a search twice as long from another seed found one lower by over 0.1 eV for 29 (18%), by 1.12 eV at most, and only a higher one for 25. It found one for 1 of the 2 that had none.", "In 14 random cases with no spin in the narrower cells, VASP's r²SCAN+rVV10 gave the saddles' heights over their two ends within 0.008 eV of this program's on average (1.0% of their mean size), and 0.04 eV at worst."], "search": "The learned potential PET-MAD relaxed 56 starts, and then 32 changes to the lowest. The starts brought the free molecule down onto the layer or into a hole in it, or took its poses from the clean face, so a lower form may lie behind a barrier. Some were set aside, as it broke up (1 start). Another learned potential relaxed the lowest again. DFT relaxed 6 of the proposed structures. The given state is from one that was taken from the path of a step.", "reaction": "Ir(hfac)(CO)2(g) → Ir(hfac)(CO)2*", "its_energy_eV": {"covered": {"rev-vdW-DF2": -1.4, "r²SCAN+rVV10": -2.01, "optB88-vdW": -1.64, "RPBE": 1.0, "range": "3.01 eV, 199% of their mean size (0.61 eV without RPBE)", "signs": "differ, but only by RPBE's"}, "clean": {"rev-vdW-DF2": -4.2, "r²SCAN+rVV10": -5.01, "optB88-vdW": -4.12, "RPBE": -1.64}}, "rise_from_the_clean_face_eV": {"rev-vdW-DF2": 2.81, "r²SCAN+rVV10": 3.0, "optB88-vdW": 2.49, "RPBE": 2.65, "range": "0.51 eV, 19% of their mean size (0.51 eV without RPBE)", "signs": "agree"}, "entrance": "PET-MAD pressed the molecule through the layer onto the slab and lifted it off in several ways, and DFT relaxed only the highest point of the lowest one or two, with the height of its centre held and springs that keep its bonds from stretching far, which can raise it. A point whose layer then moved by over 0.8 Å is passed over, so the easiest way in may be lower. It lay 3.8 Å from the slab, and at -0.30 eV against the free molecule in rev-vdW-DF2. So no clear barrier over the gas was seen, but the potential may hide one further in. The layer moved by up to 0.3 Å in that relaxation, so a point further in may lie higher.", "in_rev-vdW-DF2": {"bonded": "Ir to 1 Ir; C to 1 Ir; Ir to a spectator's O", "bonded_on_the_clean_face": "Ir to 5 Ir; C to 1 Ir (×4); O to 1 Ir", "bonds_to_the_slab_Å": {"Ir1–Ir(s)": [2.69], "C2–Ir(s)": [2.15]}, "own_bonds_Å": {"Ir1–C2": 2.03, "C2–O3": 1.18, "Ir1–C4": 1.85, "C4–O5": 1.15, "Ir1–O6": 2.13, "O6–C7": 1.27, "C7–C8": 1.4, "C8–C10": 1.4, "Ir1–O11": 2.13, "C10–O11": 1.27, "C10–C12": 1.55, "C12–F13": 1.34, "C12–F14": 1.35, "C12–F15": 1.35, "C7–C16": 1.55, "C16–F17": 1.36, "C16–F18": 1.34, "C16–F19": 1.35}, "bader_charge_e": 0.32, "bader_charges_e": {"Ir1": 1.01, "C2": 0.83, "O3": -1.03, "C4": 1.04, "O5": -1.04, "O6": -1.06, "C7": 0.8, "C8": 0.0, "C10": 0.8, "O11": -1.01, "C12": 1.79, "F13": -0.61, "F14": -0.62, "F15": -0.61, "C16": 1.79, "F17": -0.61, "F18": -0.62, "F19": -0.64}, "work_function_eV": {"the_layer_alone": 6.82, "with_it": 6.48}, "wavenumbers_cm-1": "20 21 26 31 49 54 72 81 86 101 106 110 136 141 161 170 198 217 244 250 273 317 339 348 386 408 465 471 482 491 495 509 547 560 572 578 663 694 722 739 800 816 923 1064 1079 1102 1131 1145 1158 1208 1272 1428 1528 1569 1781 2052 3145", "to_the_nearest_spectators_Å": ["Ir1–O(l) 2.17", "C4–O(l) 2.81", "C7–O(l) 2.82"], "structure_Å": "Ir1 0.00 0.00 1.48; C2 0.59 -1.92 1.16; O3 0.63 -2.88 1.85; C4 1.52 0.15 2.52; O5 2.30 0.22 3.36; O6 -0.47 2.03 1.91; C7 -1.10 2.38 2.95; C8 -1.69 1.59 3.94; H9 -2.24 2.10 4.73; C10 -1.61 0.19 4.01; O11 -0.99 -0.62 3.26; C12 -2.40 -0.54 5.12; F13 -1.65 -1.48 5.70; F14 -2.84 0.31 6.08; F15 -3.48 -1.13 4.56; C16 -1.12 3.91 3.17; F17 -0.02 4.25 3.90; F18 -2.21 4.32 3.85; F19 -1.06 4.58 2.01; Ir(s) 1.07 0.82 -0.84; Ir(s) 1.54 -1.87 -0.77; O(l) -2.12 0.02 0.99; O(l) 3.70 1.36 1.22; O(l) -3.43 2.60 1.37"}, "notes": ["Ir(hfac)(CO)2* is bound differently on the clean face (Ir to 5 Ir; C to 1 Ir (×4); O to 1 Ir), so the two faces' values are of unlike states."], "doubts": ["Some of these results are doubtful; see the notes after them."], "notes_on_the_results": {"doubts": ["In rev-vdW-DF2 1 of 4 starts of Ir(hfac)(CO)2* on the clean face didn't stay as they were. The lowest of those became Ir(hfac)(CO)* + CO*, 0.40 eV below the given state, which may be short-lived."]}, "run_times": ["a search for a fragment's layers with the learned potential PET-MAD (158 atoms): 4,424 s on 16 vCPUs (AMD EPYC).", "anneals by molecular dynamics, and relaxations with a learned potential, and not DFT (134 atoms): 85 s on one shared H100.", "relaxations with a learned potential, and not DFT, 2 runs (134 to 153 atoms): 1 to 2 s each on one shared H100.", "rev-vdW-DF2 relaxation of a slab in our DFT code, 10 runs (134 to 153 atoms): 183 to 4,445 s each on 16 vCPUs (AMD EPYC, Intel Xeon).", "rev-vdW-DF2 single point on a slab in our DFT code, with a search for lower electronic states, 8 runs (134 to 153 atoms): 111 to 1,810 s each on 16 vCPUs (AMD EPYC, Intel Xeon).", "a search for a fragment's poses with the learned potential PET-MAD (139 atoms): 3,022 s on 16 vCPUs (AMD EPYC).", "a search for a fragment's poses among spectators with the learned potential PET-MAD (153 atoms): 1,651 s on 16 vCPUs (AMD EPYC).", "r²SCAN+rVV10 single point on a slab in our DFT code, with a search for lower electronic states, 4 runs (134 to 153 atoms): 558 to 1,085 s each on 16 vCPUs (Intel Xeon).", "optB88-vdW single point on a slab in our DFT code, with a search for lower electronic states, 4 runs (134 to 153 atoms): 118 to 332 s each on 16 vCPUs (AMD EPYC, Intel Xeon).", "RPBE single point on a slab in our DFT code, with a search for lower electronic states, 4 runs (134 to 153 atoms): 73 to 401 s each on 16 vCPUs (AMD EPYC, Intel Xeon).", "rev-vdW-DF2 force constants of an adsorbate by finite differences in our DFT code, 4 runs (153 atoms): 1,428 to 5,841 s each on 16 vCPUs (AMD EPYC, Intel Xeon).", "rev-vdW-DF2 relaxation with a molecule's height held in our DFT code, with the learned potential PET-MAD choosing the steps, 2 runs (153 atoms): 814 to 1,836 s each on 16 vCPUs (AMD EPYC, Intel Xeon)."]}